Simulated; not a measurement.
{"formula": "SnMoF6", "space_group": "C2/m", "property": "effective masses", "method": {"name": "r²SCAN+U without spin–orbit coupling or phonons, as the bare bands' conductivity masses, averaged over each edge's carriers at 300 K", "program": "The DFT code and BoltzTraP2 26.3.1"}, "notes": ["A carrier's mass is the harmonic mean over directions.", "The distance to the next band is the least at one k-point, among the states within 0.1 eV of the edge.", "A density-of-states mass is that of one band with both spins which would hold as many carriers.", "Spin–orbit coupling on its heavy atoms can change the masses markedly.", "The moments are held in their order, which a real crystal may have lost at 300 K. Another order, even of nearly the same energy, can halve or double a heavy mass.", "Values are capped at 50 mₑ. A heavier mass is only rough, and the interpolation's noise can make it far too light.", "These masses can depend strongly on the U, and with the same U two codes differed by a quarter in one of our tests. Real carriers in such a crystal may hop as small polarons, which are left out.", "Coordinates of k are in the reciprocal axes of the conventional cell.", "The remaining notes are on the crystal's structure and ground state.", "The gap in r²SCAN+U may be too narrow, but a U on Mo or W can also open a gap in a crystal that is really a metal.", "r²SCAN+U can choose the wrong magnetic order, or give one to a crystal that really has none.", "With a U, an order of the d orbitals can distort a crystal far more than it really does."], "caution": "Some of these results are doubtful; see the notes after them.", "values": {"electron_mass_mₑ": 15, "electron_masses_by_direction_mₑ": {"along b": 5.5, "at 17° from c": "over 50", "at 17° from the normal to the bc plane": "over 50"}, "electron_density_of_states_mass_mₑ": 12, "effective_density_of_conduction_states_at_300_K_per_cm3": 1e+21, "conduction_bottom_at": "zone-boundary point k = (1, 0, −0.5)", "distance_to_the_next_conduction_band_of_its_spin_eV": 2.12, "distance_to_the_conduction_bottom_of_the_other_spin_eV": 1.05, "hole_mass_mₑ": 2.9, "hole_masses_by_direction_mₑ": {"at 4° from the normal to the bc plane": 1.6, "along b": 4.6, "at 4° from c": 4.8}, "hole_density_of_states_mass_mₑ": 2.1, "effective_density_of_valence_states_at_300_K_per_cm3": 7.6e+19, "valence_top_at": "zone-boundary point k = (1, 0, 0)", "distance_to_the_next_valence_band_of_its_spin_eV": 0.32, "distance_to_the_valence_top_of_the_other_spin_eV": 0.62}, "structure": {"cell": {"a": 10.063, "b": 6.146, "c": 5.895, "beta": 124.87}, "sites": [["Sn", "2a", 0, 0, 0], ["Mo", "2d", 0, 0.5, 0.5], ["F", "4i", 0.2717, 0, 0.1553], ["F", "8j", 0.0593, 0.2761, 0.3397]], "relaxed_in": "r²SCAN+U (U = 2.7 eV on Mo)", "starting_structure": "a calculated one, made by putting other elements into a structure from the Materials Project or the Crystallography Open Database and relaxing it with the learned potential PET-OMat"}, "ground_state": {"method": "r²SCAN+U", "program": "dft", "energy_above_hull_meV_per_atom": 144, "magnetic_order": "ferromagnetic", "kind_of_order_is_decided_in_this_method": false}, "notes_on_the_results": {"notes": ["Electrons, whose edge lies at the zone-boundary point k = (1, 0, −0.5): 5.54 mₑ along b, 99 at 17° from c and 320 at 17° from the normal to the bc plane, with a harmonic mean of 15.5. Their density-of-states mass, that of one band with both spins which would hold as many carriers as all their valleys do, is 12.0 mₑ. At the edge's own wavevector, the next band of its spin lies 2.48 eV higher. Among the states within 0.1 eV of the edge, that vertical distance falls to about 2.12 eV. The other spin's edge lies about 1.05 eV higher.", "HSE06 puts the conduction bottom at zone-boundary point k = (0, 0, 0.5), so the electrons' masses may differ from these.", "The remaining notes are on the crystal's structure and ground state.", "The crystal's relaxation moved far from the starting structure.", "The crystal's relaxation began in space group Fm-3m with 8 atoms in the primitive cell, and didn't keep that symmetry.", "The magnetic order is undecided, since the lowest states are too close to rank with confidence.", "The gap depends on the order: in r²SCAN+U and on the same k-points, another state, with opposed spins and no net moment, has a gap that is 0.13 eV wider."], "on_the_method": {"known_error": "We have no test on magnets or on bands as narrow as its electrons', whose masses depend strongly on the functional and the U, and whose real carriers often hop as small polarons."}}, "run_times": {"this_property": ["r²SCAN+U single point with band energies, 5 runs (8 atoms, 294 k-points, spin-polarised): from 13 s (bands at 125 k-points) to 24 s (bands at 320 k-points) on 16 vCPUs (AMD EPYC), summing to 88 s.", "BoltzTraP2, band interpolation and Boltzmann transport (8 atoms, 3 bands, 479 irreducible k-points): 10 s on 4 vCPUs (AMD EPYC).", "Together these used 24 vCPU-minutes."]}}